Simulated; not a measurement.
{"formula": "Y3Mg2Ni2", "space_group": "Cmmm", "property": "magnetic moments under pressure", "method": {"name": "r²SCAN, from cells of slightly less and more volume with the shape and atoms relaxed, at 0 K", "program": "dft", "known_error": "In our tests of r²SCAN on three strongly magnetic metals, the net moment's fall with pressure was within 12% of the measured one in two of them, but three times too small in YFe₂, and in 29 crystals whose d ln m/d ln V was 1 or more, another meta-GGA found no magnetic order in half, and typically differed by a factor of two in the rest."}, "caution": "The crystal's structure or ground state is in some doubt; see the notes after the results.", "structure": {"cell": {"a": 3.856, "b": 22.291, "c": 3.727}, "sites": [["Y", "2a", 0, 0, 0], ["Y", "4i", 0, 0.1785, 0], ["Mg", "4j", 0, 0.4109, 0.5], ["Ni", "4j", 0, 0.2807, 0.5]], "relaxed_in": "r²SCAN", "starting_structure": "a guess, made by putting other elements into another crystal's structure, and relaxing or resizing it with learned potentials"}, "values": {"log_moment_slope_with_log_volume": 0.58, "hydrostatic_bulk_modulus_GPa": 56.3}, "ground_state": {"method": "r²SCAN", "program": "dft", "energy_above_hull_meV_per_atom": 1, "magnetic_order": "antiferromagnetic", "kind_of_order_is_decided_in_this_method": false}, "notes_on_the_results": {"notes": ["With 2% less and more volume (steps of 0.02 in ln V), and the shape and atoms relaxed, in the same magnetic order, the pressure changes by +1.17 and −1.08 GPa, which is a bulk modulus of 56.3 GPa. Each 1% of volume changes a by 0.24%, b by 0.44% and c by 0.33%.", "The integral of the spin density's size, which is 0.10 μB per atom, changes by −1.25% when squeezed and by +1.07% when stretched, so d ln m/d ln V is 0.58.", "The remaining notes are on the crystal's structure and ground state.", "The magnetic order is undecided, since the lowest states are too close to rank with confidence. DFT often gives a metal weak moments that the real one lacks, so this one's may not be real."]}, "run_times": {"this_property": ["r²SCAN relaxation in a fixed cell, 6 runs (14 atoms, 308 k-points, spin-polarised): from 24 s (1 step) to 77 s (3 steps) on 16 vCPUs, summing to 4.7 min."]}}